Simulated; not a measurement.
{"formula": "CrMnRu", "space_group": "Imma", "property": "optical response and colour of a metal", "method": {"name": "r²SCAN", "program": "dft", "known_error": "In our tests on 21 metals, its reflectance near 633 nm missed the measured one by 4 percentage points in the median, but by 19 to 28 in copper, TiN and AuAl₂, and in an earlier test by 38 in VN."}, "notes": ["The spectrum is that of independent particles, without local fields or spin–orbit coupling. The free electrons' damping isn't calculated, but taken as 0.1 eV. The transitions between bands are smeared by 0.1 eV, and their lifetimes, which would smooth peaks and dips, are left out.", "A reflectance is a flat surface's at normal incidence, and the colour is that of its mirror reflection in daylight. They and ε are means over polarisations. The film is free-standing and has that mean ε, and the sunlight is AM1.5G. The sphere is far smaller than the wavelength, and a value for a range is a mean over photon energy.", "These are the figures of the magnetic order that is given, and can change much with that order. The plasma energy and colour can be far off if the moments are false.", "The lowest plasmon is taken as the first energy at which ε₁ rises through zero with an ε₂ under 2, or under 5 if that zero is sharp. The strongest peak of energy loss can lie far higher. Over 8 eV ε₁ often grazes zero, so the plasmon can be many eV wide, and another zero could have counted. Its energy hasn't been tested against measurement.", "The remaining notes are on the crystal's structure and ground state.", "r²SCAN can give a metal moments that are too large, or that the real one lacks, and can choose the wrong order."], "values": {"unscreened_plasma_energy_of_free_electrons_eV": 3.96, "least_unscreened_plasma_energy_over_polarisations_eV": 3.32, "polarisation_of_plasmon_and_onset": "along b", "lowest_plasmon_eV": 10.74, "interband_onset_eV": null, "reflectance_percent": {"450 nm": 64, "550 nm": 64, "633 nm": 67, "650 nm": 68}, "permittivity_at_633_nm": {"ε1": -5.9, "ε2": 43}, "interband_ε2": {"0.5 eV": 100, "0.75 eV": 73, "1 eV": 63, "1.25 eV": 55, "1.5 eV": 48, "2 eV": 41, "3 eV": 25, "5 eV": 11}, "plasmonic_quality_−ε1/ε2_at_633_nm": 0.14, "colour_CIELAB": {"L*": 84, "a*": 2, "b*": 1, "C*": 2}, "sunlight_absorbed_by_an_opaque_piece_percent": 33, "daylight_through_a_10_nm_film_percent": 11, "width_of_hyperbolic_range_eV": 0.0, "absorption_of_a_small_sphere_in_water_um2_per_um3": {"400 to 700 nm": 8.2, "700 to 1350 nm": 2.6}, "mean_interband_ε2_from_800_to_2500_nm": 65}, "structure": {"cell": {"a": 4.723, "b": 4.735, "c": 6.551}, "sites": [["Cr", "4c", 0.25, 0.25, 0.25], ["Mn", "4a", 0, 0, 0], ["Ru", "4e", 0, 0.25, 0.628]], "relaxed_in": "r²SCAN", "starting_structure": "a calculated one from the Alexandria database"}, "ground_state": {"method": "r²SCAN", "program": "dft", "energy_above_hull_meV_per_atom": 307, "magnetic_order": "ferrimagnetic"}, "notes_on_the_results": {"notes": ["The free electrons' plasma energy is 3.96 eV (4.2 along a, 4.3 along b and 3.3 along c). The plasmon is given for light polarised along b, where the crystal conducts best. That polarisation's ε₁ first rises through zero at 0.82 eV, but with an ε₂ of 67 that is too damped to count as a plasmon. The lowest zero that is sharp, or has little loss, is the plasmon at 10.74 eV.", "For light polarised along b, the ε₂ of the transitions between bands is already over 1 at 0.3 eV, the lowest energy that is looked at, so no onset is given. A clear window, in which it stays under 1 just above the plasmon, is looked for only where the plasmon lies under 5 eV.", "At 633 nm, depending on the polarisation, it reflects 69% along a, 69% along b and 65% along c, a contrast of 4 points.", "The absorption of a small sphere of it in water has no strong, clear peak between 0.5 and 5 eV, but rises to 35 μm² per μm³ by 5 eV. The sphere's plasmon needs ε₁ near −3.5 and a small ε₂.", "From 0.41 eV to 1.26 eV, ε₁ is negative for one polarisation and positive for another, and that is the widest of several such stretches. But to count as hyperbolic it has to be larger in size than ε₂ in both, and no such range is 0.05 eV wide. Within that stretch it comes nearest at 0.60 eV, where ε is −28 + 112i along a, −28 + 82i along b and 26 + 85i along c."]}, "run_times": {"this_property": ["r²SCAN single point with independent-particle optics (6 atoms, 1,296 k-points, 103 bands, k·p interpolation between the k-points, spin-polarised): 3.5 min on 4 vCPUs (AMD EPYC)."]}}